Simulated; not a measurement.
{"formula": "Sc8RuZn2", "space_group": "C2/m", "property": "Mössbauer parameters", "of": {"nucleus": "99Ru"}, "method": {"name": "r²SCAN", "program": "dft", "known_error": "In our tests its isomer shifts missed 11 measured ones by 0.06 mm/s on average, of a range of 1.9."}, "notes": ["The parameters are for atoms at rest. Velocities are for the γ ray of 89.4 keV. The coupling is eQVzz, for the excited level's tabulated quadrupole moment Q of +231 mb (Stone, IAEA, INDC(NDS)-0833, 2021).", "The hyperfine field rests on the calculated magnetic order, leaves out its orbital and dipolar parts, which can be as large, and isn't given as a value. In our tests on two oxides, with parallel spins, it was 0.9 and 2.9 times the measured one.", "The isomer shift is against Ru metal, from the density at the nucleus by a straight line that is fitted to the measured shifts of 11 sites. Four of those are complex ions, which we calculated in salts of our own choice. We haven't compared this nucleus's calculated couplings with measured ones.", "The gradients are those of the magnetic state, whose order, uneven filling of the orbitals or slight distortion can give a site a gradient or an asymmetry that the structure's symmetry forbids."], "caution": "The crystal's structure or ground state is in some doubt; see the notes after the results.", "values": {"sites": {"Ru": {"isomer_shift_mm_per_s": 0.21, "quadrupole_coupling_mm_per_s": -0.63, "Vzz_1e21_V_per_m2": -8.13, "asymmetry": 0.44, "Vzz_axis": "along b", "contact_hyperfine_field_T": null}}}, "structure": {"cell": {"a": 16.03, "b": 4.826, "c": 6.315, "beta": 109.76}, "sites": [["Sc", "4i", 0.0918, 0, 0.438], ["Sc", "4i", 0.161, 0, 0.9651], ["Sc", "4i", 0.3057, 0, 0.7034], ["Sc", "4i", 0.4765, 0, 0.213], ["Ru", "2a", 0, 0, 0], ["Zn", "4i", 0.3194, 0, 0.2944]], "relaxed_in": "r²SCAN", "starting_structure": "a calculated one from the Alexandria database"}, "ground_state": {"method": "r²SCAN", "program": "dft", "energy_above_hull_meV_per_atom": 15, "magnetic_order": "ferromagnetic", "kind_of_order_is_decided_in_this_method": false}, "notes_on_the_results": {"notes": ["At Ru the calculation gives a contact hyperfine field of +3.9 T, counted as positive along the crystal's net spin moment.", "By Löwdin's projections, Ru's d orbitals hold 7.59 electrons, and dxy + dx²−y² − (dxz + dyz)/2 − dz² is −0.04, with z along the axis of Vzz. These counts move charge from anions to cations, so they compare only between sites with like neighbours, and to about 0.03 electron. A positive imbalance makes Vzz more positive, but uneven p orbitals, which aren't counted, often outweigh it.", "The remaining notes are on the crystal's structure and ground state.", "The magnetic order is undecided, since the lowest states are too close to rank with confidence. DFT often gives a metal weak moments that the real one lacks, so this one's may not be real."]}, "run_times": {"this_property": ["r²SCAN single point with electric field gradients, 2 runs (11 atoms, spin-polarised): 48 s (400 k-points) and 2.1 min (960 k-points) on 16 vCPUs (AMD EPYC).", "r²SCAN single point (11 atoms, 432 k-points, spin-polarised): 60 s on 16 vCPUs (AMD EPYC).", "Together these used 63 vCPU-minutes."]}}